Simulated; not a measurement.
{"formula": "C10H14Cl2N2O2Pd", "space_group": "P-1", "property": "effective masses", "method": {"name": "r²SCAN+rVV10 without spin–orbit coupling or phonons, as the bare bands' conductivity masses, averaged over each edge's carriers at 300 K", "program": "The DFT code and BoltzTraP2 26.3.1"}, "notes": ["A carrier's mass is the harmonic mean over directions.", "The distance to the next band is the least at one k-point, among the states within 0.1 eV of the edge.", "A density-of-states mass gives the effective density of states at 300 K, and can lie under the conductivity mass where a band isn't parabolic.", "Values are capped at 50 mₑ. A heavier mass is only rough, and the interpolation's noise can make it far too light.", "Coordinates of k are in the reciprocal axes of the conventional cell.", "The remaining notes are on the crystal's structure and ground state.", "In a crystal of molecules, the gap in r²SCAN+rVV10 was typically 35 to 45% narrower than by G₀W₀ in our tests."], "caution": "Some of these results are doubtful; see the notes after them.", "values": {"electron_mass_mₑ": 8.3, "electron_masses_by_direction_mₑ": {"at 5° from [111]": 4.7, "at 10° from [11−1]": 6.9, "at 12° from [1−10]": "over 50"}, "electron_density_of_states_mass_mₑ": 10, "effective_density_of_conduction_states_at_300_K_per_cm3": 8.4e+20, "conduction_bottom_at": "zone-boundary point k = (0.5, 0, −0.5)", "distance_to_the_next_conduction_band_eV": 1.12, "hole_mass_mₑ": 23, "hole_masses_by_direction_mₑ": {"at 16° from the normal to the ac plane": 14, "at 18° from c": 26, "at 12° from a": 41}, "hole_density_of_states_mass_mₑ": 12, "effective_density_of_valence_states_at_300_K_per_cm3": 1.1e+21, "valence_top_at": "zone-boundary point k = (−0.5, 0.5, 0.5)", "distance_to_the_next_valence_band_eV": 0.08}, "structure": {"cell": {"a": 5.92, "b": 6.978, "c": 8.735, "alpha": 103.08, "beta": 109.35, "gamma": 103.72}, "sites": [["N", "2i", 0.0709, 0.1387, 0.8369], ["H", "2i", 0.1617, 0.7373, 0.6427], ["H", "2i", 0.3018, 0.6309, 0.5087], ["H", "2i", 0.3367, 0.3509, 0.615], ["H", "2i", 0.3212, 0.6227, 0.0633], ["H", "2i", 0.411, 0.9028, 0.6109], ["H", "2i", 0.4573, 0.7157, 0.9284], ["H", "2i", 0.4196, 0.8917, 0.0909], ["Pd", "1a", 0, 0, 0], ["C", "2i", 0.0489, 0.7798, 0.4008], ["C", "2i", 0.2096, 0.2779, 0.6655], ["C", "2i", 0.2418, 0.7628, 0.5501], ["C", "2i", 0.2782, 0.2245, 0.8171], ["C", "2i", 0.4657, 0.7488, 0.0587], ["O", "2i", 0.1372, 0.8659, 0.2992], ["Cl", "2i", 0.1788, 0.3208, 0.2163]], "relaxed_in": "r²SCAN+rVV10", "starting_structure": "a measured one from the Crystallography Open Database"}, "ground_state": {"method": "r²SCAN+rVV10", "program": "dft", "energy_above_hull_meV_per_atom": 288, "magnetic_order": "none"}, "notes_on_the_results": {"notes": ["Electrons, whose edge lies at the zone-boundary point k = (0.5, 0, −0.5): 4.66 mₑ at 5° from [111], 6.94 at 10° from [11−1] and 780 at 12° from [1−10], with a harmonic mean of 8.33. Their density-of-states mass, with all bands and valleys, is 10.4 mₑ. At the edge's own wavevector, the next band lies 1.27 eV higher. Among the states within 0.1 eV of the edge, that vertical distance falls to about 1.12 eV.", "HSE06 puts the conduction bottom at zone-boundary point k = (0, 0.5, −0.5), so the electrons' masses may differ from these.", "The remaining notes are on the crystal's structure and ground state.", "Its volume ends 8% smaller and its cell's b ends 7% shorter than in the measured structure from which it began. The calculation leaves out thermal and zero-point expansion."], "on_the_method": {"known_error": "We have no test on crystals of molecules or on bands as narrow as its electrons' and holes', whose masses depend strongly on the functional, and whose real carriers often hop as small polarons."}}, "run_times": {"this_property": ["r²SCAN+rVV10 single point with band energies, 5 runs (31 atoms, 36 k-points): from 8 s (bands at 2 k-points) to 17 s (bands at 320 k-points) on 16 vCPUs (AMD EPYC), summing to 67 s.", "BoltzTraP2, band interpolation and Boltzmann transport (31 atoms, 4 bands, 364 irreducible k-points): 4 s on 4 vCPUs (AMD EPYC).", "Together these used 18 vCPU-minutes."]}}